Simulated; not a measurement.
{"formula": "Sc2Co5AlB2", "space_group": "P4/mbm", "property": "orbital make-up of the electronic states", "method": {"name": "r²SCAN, with Löwdin's projections of the states", "program": "our DFT code", "known_error": "In our tests on 61 crystals, our DFT code and VASP agreed within 0.05 eV on a centre and 1 point on a share nine times in ten, but another choice of orbitals often changes a share by 10 to 60% of itself, and typically moves a centre by 0.1 eV, or by 0.3 for an early metal's d and 0.7 for a metal's p."}, "notes": ["Our DFT code projects the states on free atoms' orbitals, made orthogonal by Löwdin's method, and our own script averages over energy, so counts and shares are approximate.", "A shell's centre is the mean energy of the middle 80% of its filled states, over all its element's atoms, and its marks are the means around their 10% and 90% points. Its count includes its share of the bonds, so a formally empty shell has one too.", "Energies are from the Fermi level, and states are counted down to −12 eV, or −17 for Sc 3d, Al 3p and B 2p. A shell may have gaps between its marks, so its centre is a mean and needn't be a level. Weight in a distant band can pull a mark far out, and the centre too.", "Densities of states are of both spins, and are converged to about 5%, except beside narrow peaks and in dips. Those at the Fermi level are averaged over about 0.1 eV, so beside a steep edge they take in its tail.", "The rest of the states lies in shells that aren't named, such as most elements' outer s, or in no orbital, as between the atoms. Most metals' empty p shells aren't projected on, so their neighbours' counts and shares take in part of that weight.", "The d shell of Sc is wide enough to take in part of the neighbours' states, so its weight in the filled states and at the Fermi level can be too high.", "The remaining notes are on the crystal's structure and ground state.", "r²SCAN can give a metal moments that are too large, or that the real one lacks, and can choose the wrong order."], "values": {"filled_shells": {"Sc 3d": {"electrons_per_atom": 2.0, "centre_eV": -2.39, "lower_mark_eV": -5.9, "upper_mark_eV": -0.6}, "Co 3d": {"electrons_per_atom": 7.9, "centre_eV": -1.94, "lower_mark_eV": -4.0, "upper_mark_eV": -0.8}, "Al 3p": {"electrons_per_atom": 2.5, "centre_eV": -3.28, "lower_mark_eV": -6.5, "upper_mark_eV": -1.1}, "B 2p": {"electrons_per_atom": 2.7, "centre_eV": -4.02, "lower_mark_eV": -6.3, "upper_mark_eV": -1.5}}, "states_at_the_fermi_level_per_eV_per_atom": 0.23, "mean_states_per_eV_per_atom_in_ranges_from_the_fermi_level": {"−1.5 to 0 eV": 1.3, "−0.3 to 0 eV": 0.35, "0 to 0.3 eV": 0.16, "0 to 1.5 eV": 0.48}, "shares_at_the_fermi_level_percent": {"Co 3d": 53, "Sc 3d": 20, "B 2p": 9, "Al 3p": 3, "the rest": 15}, "states_at_the_fermi_level_per_eV_per_atom_of_its_element": {"Sc 3d": 0.23, "Co 3d": 0.24, "Al 3p": 0.069, "B 2p": 0.1}}, "structure": {"cell": {"a": 8.74, "c": 2.897}, "sites": [["Sc", "4g", 0.1769, 0.6769, 0], ["Co", "2c", 0, 0.5, 0.5], ["Co", "8j", 0.0688, 0.2231, 0.5], ["Al", "2a", 0, 0, 0], ["B", "4g", 0.3795, 0.8795, 0]], "relaxed_in": "r²SCAN", "starting_structure": "a calculated one from the Alexandria database"}, "ground_state": {"method": "r²SCAN", "program": "our DFT code", "energy_above_hull_meV_per_atom": 0, "magnetic_order": "ferrimagnetic", "kind_of_order_is_decided_in_this_method": false}, "notes_on_the_results": {"notes": ["Within 1.5 eV of the Fermi level the density of states, per eV and atom and averaged over about 0.1 eV, is highest (2.31) at −1.25 eV. It stays above half of that from −2.08 to −0.68 eV, which reaches beyond those 1.5 eV. Within 1.5 eV of the Fermi level it is lowest (0.15) at +0.15 eV."]}, "run_times": {"this_property": ["Our DFT code, r²SCAN single point with density of states (20 atoms, 192 k-points, 1,472-point k-mesh for the density of states, spin-polarised): 7.9 min on 16 vCPUs (AMD EPYC)."]}}